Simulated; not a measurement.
{"material": "In(101) on Ta₂O₅(100) (B-type pentoxide structure)", "family": "metal films on oxides and halides", "design": {"metal": "In(101)", "substrate": "Ta2O5(100)"}, "interface": "In(101) on Ta₂O₅(100) (B-type pentoxide structure)", "metal_structure": "body-centred tetragonal", "model": "A clean film on a clean face, at 0 K. It is strained to a common cell with at least six of its atoms to a layer, and never to a smaller one or a multiple of that, even where the two lattices match, so it usually meets the face at many different sites. The work of adhesion is the work to part them, or twice the metal's surface energy if that is less. The contact angle follows from it by the Young–Dupré equation.", "method": "r²SCAN+rVV10 with PAW at 450 eV, in the DFT code. The learned potential PET-MAD searched for the face's reconstruction and the film's placing, and DFT relaxed the lowest that it found, with the ceramic's lower half held and the film's outer layers rigid. There is no dipole correction. Each material's crystal and surface energy, and an insulator's band edges, were calculated once beforehand, and aren't among this design's timed runs.", "check_against_measurements": {"summary": "The work of adhesion was compared with published wetting, mostly read at second hand (Harding 1970, Ogino 1973, Li 1992, Gladkikh 2015, and others). Nearly all is of liquid drops, whose works were divided by 0.78, the median ratio of the liquids' measured tensions to the calculated surface energies. On 46 pairs, changes were 0.73 J/m² off, against 0.84 for predicting none, but changes of substrate alone were no better than predicting none, and Fe, Co and Ni on silica came out about 1 J/m² too low. So the least change is supported only for a change of metal. A single contact angle, fitted to all pairs, does better, at 0.60. Pairs that reacted in the laboratory were left out, though some are allowed here, such as Ti on MgO. The angle was not scored, and the height and the barrier are unchecked. Three pairs that were found later, on Y₂O₃ and BaTiO₃, were missed by 0.4 to 0.6 J/m², and leave those figures nearly as they are. Only 16 of the listed crystals were compared, so the rest are unchecked, as are films of Sb, Bi and compounds.", "properties": {"work of adhesion": {"bar": "missed, with an error in a change of 0.73 J/m² where at most 0.45 was allowed, and 73% of signs right where 80% were needed", "least_change_taken_as_resolved": "0.8 J/m²"}}, "failed": {"a work of adhesion's change between two substrates": "an error in a change of 0.68 J/m², against a bar of 0.45 and 0.60 for predicting no change"}}, "known_limit": "The work to part is the strained film's, while the metal's surface energy is the unstrained one. The contact angle, the cap on the work of adhesion and any interface energy therefore mix the two, and may be biased where the strain changes the film's area by over 5%, as it does in this cell. The size of that bias wasn't calculated.", "warnings": ["A barrier below about 1 eV may be no barrier at all, since r²SCAN's Fermi level stops near its own conduction edge, which lies up to 0.8 eV below HSE06's.", "There is no Hubbard U, and no spin unless the metal is a magnet, so electrons that pass to the oxide's cations are poorly described."], "work_of_adhesion_J_per_m2": 0.51, "work_to_part_J_per_m2": 0.51, "work_to_part_before_sides_relax_J_per_m2": 0.59, "work_to_part_by_PET_MAD_J_per_m2": 0.34, "given_back_as_sides_relax_J_per_m2": {"film": 0.01, "ceramic": 0.06}, "contact_angle_degrees": 90, "metal_surface_energy_J_per_m2": 0.52, "ceramic_surface_energy_mean_of_both_faces_J_per_m2": 1.26, "first_layer_above_highest_ceramic_atom_angstrom": 2.45, "first_layer_to_nearest_ceramic_atom": {"In–O": {"least_angstrom": 2.42, "mean_angstrom": 2.85, "film_atoms": 6, "film_atoms_near_the_least": 3, "near_means_within_angstrom": 0.35}, "In–Ta": {"least_angstrom": 3.6, "mean_angstrom": 3.69, "film_atoms": 6, "film_atoms_near_the_least": 6, "near_means_within_angstrom": 0.35}}, "in_the_top_angstrom_of_a_cell_of_the_bare_face": "4 O and 2 Ta", "area_angstrom2": 53.4, "film_principal_strains": [-0.0096, -0.0536], "angle_as_laid_between_film_shortest_in_plane_bond_and_face_shortest_repeat_degrees": 59.6, "k_mesh": [5, 3, 1], "electron_barrier_with_HSE06_edges_eV": 0.4, "ceramic_HSE06_gap_on_its_mesh_eV": 4.79, "barrier_range_over_the_middle_atoms_eV": 0.15, "barrier_definition": "The bulk's HSE06 conduction edge, lined up on the electrostatic potential at the slab's middle atoms, less the slab's r²SCAN+rVV10 Fermi level. The range is the span of those atoms' line-ups. That span is between single sites of a thin, relaxed slab, and isn't the mean's error. In 173 test designs the innermost atoms alone moved the mean by at most about 0.25 eV.", "bulk_HSE06_and_r2SCAN_edges_seconds_on_16_CPUs": 100, "crystals": ["Ta₂O₅ is indexed in C2/c, with a = 12.782 Å, b = 4.846 Å, c = 5.512 Å, β = 104.2°, as DFT relaxed it. It started from the Crystallography Open Database's entry 1528678, of Nb2O5, which PET-MAD relaxed first."], "structure_relaxed_by_PET_MAD": {"cell_angstrom": [[0.0, 5.512, 0.0], [-9.691, 0.0, 0.0], [0.0, 0.0, 33.651]], "elements": ["O", "O", "O", "O", "Ta", "Ta", "Ta", "Ta", "O", "O", "O", "O", "O", "O", "O", "O", "O", "O", "O", "O", "Ta", "Ta", "Ta", "Ta", "O", "O", "O", "O", "O", "O", "O", "O", "Ta", "Ta", "Ta", "Ta", "O", "O", "O", "O", "O", "O", "O", "O", "O", "O", "O", "O", "Ta", "Ta", "Ta", "Ta", "O", "O", "O", "O", "In", "In", "In", "In", "In", "In", "In", "In", "In", "In", "In", "In", "In", "In", "In", "In", "In", "In", "In", "In", "In", "In", "In", "In"], "positions_angstrom": [[-4.699, 0.429, 5.5], [-9.545, 0.429, 5.5], [-0.143, 3.185, 5.5], [-4.989, 3.185, 5.5], [-3.766, 4.433, 6.303], [-8.612, 4.433, 6.303], [-1.078, 1.677, 6.302], [-5.924, 1.677, 6.302], [-2.555, 2.927, 6.341], [-7.401, 2.927, 6.341], [-2.287, 0.17, 6.339], [-7.133, 0.17, 6.339], [-4.359, 4.53, 8.094], [-9.205, 4.53, 8.094], [-0.487, 1.773, 8.094], [-5.333, 1.773, 8.094], [-2.145, 3.645, 9.439], [-6.991, 3.645, 9.439], [-2.701, 0.889, 9.439], [-7.547, 0.889, 9.439], [-1.196, 2.117, 9.828], [-6.042, 2.117, 9.828], [-3.649, 4.873, 9.827], [-8.495, 4.873, 9.827], [-0.35, 0.32, 10.637], [-5.196, 0.32, 10.637], [-4.496, 3.076, 10.637], [-9.341, 3.076, 10.637], [-2.074, 2.001, 11.778], [-6.924, 1.997, 11.778], [-2.768, 4.755, 11.778], [-7.617, 4.759, 11.777], [-1.21, 0.185, 12.522], [-6.058, 0.185, 12.532], [-3.635, 2.943, 12.532], [-8.483, 2.942, 12.521], [-0.283, 4.179, 12.976], [-5.122, 4.182, 12.967], [-4.571, 1.427, 12.966], [-9.409, 1.424, 12.975], [-2.94, 3.293, 14.326], [-7.744, 3.327, 14.291], [-1.947, 0.568, 14.292], [-6.754, 0.536, 14.325], [-4.749, 4.848, 16.102], [-9.506, 5.006, 16.008], [-0.184, 2.25, 16.001], [-4.939, 2.091, 16.101], [-3.504, 3.404, 16.093], [-8.374, 3.413, 16.035], [-1.315, 0.657, 16.036], [-6.185, 0.649, 16.09], [-2.528, 1.895, 17.017], [-7.442, 1.907, 16.849], [-2.247, 4.663, 16.851], [-7.157, 4.652, 17.013], [-4.098, 4.546, 19.853], [-5.739, 7.31, 19.881], [-7.274, 4.546, 19.352], [-8.973, 7.25, 19.748], [-10.548, 4.496, 19.768], [-2.547, 7.288, 19.352], [-4.595, 7.876, 22.69], [-6.247, 5.115, 22.62], [-7.843, 7.884, 22.612], [-9.446, 5.111, 22.649], [-11.076, 7.861, 22.586], [-2.983, 5.125, 22.664], [-3.381, 8.595, 25.451], [-4.996, 5.839, 25.451], [-6.611, 8.595, 25.451], [-8.226, 5.839, 25.451], [-9.842, 8.595, 25.451], [-11.457, 5.839, 25.451], [-5.153, 3.912, 28.151], [-6.768, 6.668, 28.151], [-8.383, 3.912, 28.151], [-9.998, 6.668, 28.151], [-11.614, 3.912, 28.151], [-3.538, 6.668, 28.151]]}, "structure_relaxed_by_DFT": {"cell_angstrom": [[0.0, 5.512, 0.0], [-9.691, 0.0, 0.0], [0.0, 0.0, 33.651]], "elements": ["O", "O", "O", "O", "Ta", "Ta", "Ta", "Ta", "O", "O", "O", "O", "O", "O", "O", "O", "O", "O", "O", "O", "Ta", "Ta", "Ta", "Ta", "O", "O", "O", "O", "O", "O", "O", "O", "Ta", "Ta", "Ta", "Ta", "O", "O", "O", "O", "O", "O", "O", "O", "O", "O", "O", "O", "Ta", "Ta", "Ta", "Ta", "O", "O", "O", "O", "In", "In", "In", "In", "In", "In", "In", "In", "In", "In", "In", "In", "In", "In", "In", "In", "In", "In", "In", "In", "In", "In", "In", "In"], "positions_angstrom": [[-4.699, 0.429, 5.5], [-9.545, 0.429, 5.5], [-0.143, 3.185, 5.5], [-4.989, 3.185, 5.5], [-3.766, 4.433, 6.303], [-8.612, 4.433, 6.303], [-1.078, 1.677, 6.302], [-5.924, 1.677, 6.302], [-2.555, 2.927, 6.341], [-7.401, 2.927, 6.341], [-2.287, 0.17, 6.339], [-7.133, 0.17, 6.339], [-4.359, 4.53, 8.094], [-9.205, 4.53, 8.094], [-0.487, 1.773, 8.094], [-5.333, 1.773, 8.094], [-2.145, 3.645, 9.439], [-6.991, 3.645, 9.439], [-2.701, 0.889, 9.439], [-7.547, 0.889, 9.439], [-1.196, 2.117, 9.828], [-6.042, 2.117, 9.828], [-3.649, 4.873, 9.827], [-8.495, 4.873, 9.827], [-0.35, 0.32, 10.637], [-5.196, 0.32, 10.637], [-4.496, 3.076, 10.637], [-9.341, 3.076, 10.637], [-2.073, 2.02, 11.749], [-6.921, 2.017, 11.75], [-2.77, 4.772, 11.75], [-7.618, 4.778, 11.749], [-1.218, 0.22, 12.535], [-6.068, 0.222, 12.552], [-3.625, 2.978, 12.548], [-8.471, 2.977, 12.537], [-0.275, 4.206, 12.958], [-5.117, 4.208, 12.954], [-4.574, 1.452, 12.952], [-9.413, 1.45, 12.957], [-2.92, 3.302, 14.312], [-7.725, 3.345, 14.279], [-1.959, 0.572, 14.279], [-6.767, 0.567, 14.315], [-4.696, 4.949, 15.993], [-9.483, 5.05, 15.984], [-0.192, 2.292, 15.9], [-4.988, 2.192, 16.076], [-3.511, 3.452, 16.084], [-8.38, 3.458, 16.025], [-1.308, 0.707, 16.024], [-6.17, 0.688, 16.089], [-2.543, 1.92, 16.935], [-7.501, 1.906, 16.833], [-2.221, 4.682, 16.822], [-7.089, 4.653, 16.93], [-3.774, 4.647, 19.474], [-5.376, 7.376, 19.456], [-6.984, 4.557, 19.343], [-8.598, 7.281, 19.268], [-10.2, 4.564, 19.398], [-2.198, 7.382, 19.377], [-5.021, 7.569, 22.39], [-6.654, 4.812, 22.432], [-8.262, 7.561, 22.326], [-9.869, 4.804, 22.383], [-11.471, 7.569, 22.396], [-3.405, 4.817, 22.432], [-3.392, 8.649, 25.178], [-5.007, 5.893, 25.178], [-6.622, 8.649, 25.178], [-8.238, 5.893, 25.178], [-9.853, 8.649, 25.178], [-11.468, 5.893, 25.178], [-5.164, 3.966, 27.878], [-6.78, 6.722, 27.878], [-8.395, 3.966, 27.878], [-10.01, 6.722, 27.878], [-11.625, 3.966, 27.878], [-3.549, 6.722, 27.878]]}, "run_times": ["search of a film's placings with PET-MAD (80 atoms): 59 s on 16 vCPUs (Intel Xeon).", "r²SCAN+rVV10 relaxation of a slab, 5 runs (24 to 80 atoms): 30 to 417 s each on 16 vCPUs (AMD EPYC).", "r²SCAN+rVV10 levels of a slab (80 atoms): 45 s on 16 vCPUs (AMD EPYC)."]}